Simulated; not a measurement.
{"formula": "Ti4N3", "space_group": "R-3m", "property": "phonon spectrum", "method": {"name": "harmonic phonons by finite displacements in r²SCAN", "program": "The DFT code for the forces and phonopy 4.13 for the interpolation, with our own scripts for the force constants and sums", "known_error": "In our tests on crystals that r²SCAN makes metals without moments, the entropy at 298 K was typically 2% from the measured one and at worst 13% too low (13 crystals), the highest optical frequency at Γ, without any longitudinal shift, typically 4% and at worst 14% (14), and the zone's boundary wasn't tested."}, "notes": ["The force constants are from frozen waves at 8 distinct wavevectors, on a superlattice that is at least 11 Å across.", "The electrons are smeared by 0.15 eV, which weakens any anomaly that comes from the Fermi surface.", "The sums over the modes are given whether or not the crystal survives to each temperature, and leave out anharmonicity, thermal expansion and the electrons' part.", "The k-points can move a metal's low modes far: in our tests a denser mesh raised one by half in one metal, and made a large imaginary one real in another.", "An instability that the Fermi surface causes between the calculated wavevectors could be missed, as could a weak one to a uniform strain.", "The Debye temperature is that of a Debye spectrum with the same mean frequency, and can lie far from the usual one, which rests on the sound waves.", "The dispersion's lines are in the reciprocal axes of the conventional cell, and run from Γ up to the wave that doubles the primitive cell. A point with * is interpolated, which is least sure for the lowest branches, and can make a real mode imaginary.", "Wavevectors q are in the reciprocal axes of the conventional cell."], "caution": "The crystal's structure or ground state is in some doubt; see the notes after the results.", "values": {"has_imaginary_modes": false, "highest_frequency_cm-1": 611, "optical_frequencies_at_gamma_cm-1": [124, 124, 192, 192, 221, 221, 258, 315, 375, 512, 512, 543, 553, 553, 553, 561, 561, 607], "frequencies_at_zone_boundary_cm-1": {"q = (0, 0, 3/2)": [46, 46, 108, 108, 145, 173, 188, 188, 221, 221, 334, 361, 509, 509, 539, 550, 550, 554, 564, 564, 600], "q = (0, 1/2, 1)": [207, 237, 251, 256, 258, 260, 273, 277, 310, 329, 355, 375, 515, 516, 524, 561, 569, 572, 578, 586, 611], "q = (1/2, 0, 1/2)": [226, 226, 243, 245, 269, 269, 272, 274, 319, 330, 352, 383, 516, 517, 521, 562, 570, 570, 574, 596, 607]}, "dispersion_cm-1": {"(ζ, 0, 0)": {"ζ = 0": [0, 0, 0, 124, 124, 192, 192, 221, 221, 258, 315, 375, 512, 512, 543, 553, 553, 553, 561, 561, 607], "ζ = 3/8*": [192, 220, 236, 249, 250, 254, 267, 271, 305, 323, 329, 363, 510, 521, 524, 552, 567, 569, 573, 584, 596], "ζ = 3/4": [156, 165, 189, 202, 220, 233, 246, 247, 269, 292, 311, 338, 505, 522, 535, 542, 554, 562, 568, 569, 581], "ζ = 9/8*": [101, 105, 125, 142, 162, 199, 204, 226, 229, 236, 323, 355, 508, 516, 538, 549, 556, 556, 557, 562, 593], "ζ = 3/2": [207, 237, 251, 256, 258, 260, 273, 277, 310, 329, 355, 375, 515, 516, 524, 561, 569, 572, 578, 586, 611]}, "(ζ, ζ, 0)": {"ζ = 0": [0, 0, 0, 124, 124, 192, 192, 221, 221, 258, 315, 375, 512, 512, 543, 553, 553, 553, 561, 561, 607], "ζ = 1/6*": [162, 184, 197, 213, 228, 239, 264, 276, 282, 309, 315, 329, 508, 524, 534, 545, 556, 565, 566, 572, 584], "ζ = 1/4": [190, 212, 227, 237, 260, 264, 280, 301, 311, 320, 347, 348, 515, 525, 528, 551, 553, 576, 585, 593, 596], "ζ = 1/3*": [221, 222, 233, 234, 266, 267, 300, 302, 310, 326, 345, 347, 521, 528, 537, 537, 553, 589, 590, 599, 601], "ζ = 1/2": [207, 237, 251, 256, 258, 260, 273, 277, 310, 329, 355, 375, 515, 516, 524, 561, 569, 572, 578, 586, 611]}, "(0, 0, ζ)": {"ζ = 0": [0, 0, 0, 124, 124, 192, 192, 221, 221, 258, 315, 375, 512, 512, 543, 553, 553, 553, 561, 561, 607], "ζ = 3/8*": [15, 15, 40, 122, 122, 192, 192, 221, 221, 248, 319, 373, 512, 512, 543, 552, 552, 553, 562, 562, 606], "ζ = 3/4*": [30, 30, 80, 117, 117, 190, 190, 221, 221, 226, 326, 368, 511, 511, 541, 551, 551, 554, 563, 563, 603], "ζ = 9/8*": [41, 41, 111, 111, 118, 189, 189, 197, 221, 221, 332, 363, 510, 510, 540, 551, 551, 554, 563, 563, 601], "ζ = 3/2": [46, 46, 108, 108, 145, 173, 188, 188, 221, 221, 334, 361, 509, 509, 539, 550, 550, 554, 564, 564, 600]}}, "density_of_states": {"bin_width_cm-1": 40, "percent_of_modes": [0, 0, 1, 2, 5, 15, 14, 9, 9, 1, 0, 0, 6, 17, 18, 1]}, "mean_frequency_cm-1": 385, "mean_frequency_by_element_cm-1": {"Ti": 270, "N": 538}, "debye_temperature_of_the_mean_frequency_K": 738, "widest_gap_cm-1": 122, "branch_groups": [{"branches": 12, "range_cm-1": [0, 383], "kinetic_energy_percent": {"Ti": 96}}, {"branches": 9, "range_cm-1": [505, 611], "kinetic_energy_percent": {"N": 95}}], "zero_point_energy_meV_per_atom": 71.6, "vibrational_free_energy_meV_per_atom": {"50 K": 72, "100 K": 71, "200 K": 65, "298 K": 53, "600 K": -21, "1000 K": -173}, "vibrational_entropy_J_per_K_mol_atoms": {"50 K": 0.3, "100 K": 2.2, "200 K": 8.9, "298 K": 15.5, "600 K": 30.3, "1000 K": 42.4}, "isochoric_heat_capacity_J_per_K_mol_atoms": {"50 K": 0.9, "100 K": 5.6, "200 K": 14.0, "298 K": 18.6, "600 K": 23.0, "1000 K": 24.2}, "isochoric_specific_heat_at_298_K_J_per_g_K": 0.557, "mean_on_site_force_constant_N_per_m": {"Ti": 223, "N": 244}, "rms_displacement_along_one_axis_at_298_K_Å": {"Ti": 0.057, "N": 0.059}, "rms_displacement_along_one_axis_at_0_K_Å": {"Ti": 0.038, "N": 0.049}, "rms_displacement_by_axis_at_298_K_Å": {"Ti": {"c": 0.057, "perpendicular to c": 0.057}, "N": {"c": 0.06, "perpendicular to c": 0.059}}}, "structure": {"cell": {"a": 2.992, "c": 28.904}, "sites": [["Ti", "6c", 0, 0, 0.1251], ["Ti", "6c", 0, 0, 0.2903], ["N", "3a", 0, 0, 0], ["N", "6c", 0, 0, 0.4183]], "relaxed_in": "r²SCAN", "starting_structure": "a calculated one, made by putting other elements into a structure from the Materials Project or the Crystallography Open Database and relaxing it with the learned potential PET-OMat"}, "ground_state": {"method": "r²SCAN", "program": "dft", "energy_above_hull_meV_per_atom": 21, "magnetic_order": "none"}, "notes_on_the_results": {"notes": ["The zone's boundary is listed only where a wave doubles the cell. The softest mode there has 82% of its kinetic energy on Ti and 18% on N, and moves the atoms mostly perpendicular to c.", "The remaining notes are on the crystal's structure and ground state.", "Another structure of this formula, one from Alexandria in space group Cmmm, lies 7 meV per atom below the crystal."]}, "run_times": {"this_property": ["r²SCAN single point (7 atoms, 1,568 k-points): 17 s on 4 vCPUs (Intel Xeon).", "r²SCAN single point, 54 runs: from 16 s (7 atoms, 1,568 k-points) to 3.9 min (28 atoms, 392 k-points) on 16 vCPUs, summing to 87 min.", "phonopy, phonon spectrum and thermal properties from given force constants (7 atoms): 2 s on 4 vCPUs (Intel Xeon).", "phonopy, phonon density of states from given force constants (7 atoms): 1 s on 4 vCPUs (Intel Xeon).", "phonopy, phonon dispersion from given force constants (7 atoms): 1 s on 4 vCPUs (Intel Xeon).", "Together these used 23 vCPU-hours."]}}